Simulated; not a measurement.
{"material": "amorphous Hf₆₀Al₁₅Zr₁₃Y₁₂ oxide", "family": "amorphous high-κ oxides", "design": {"base": "Hf", "second": "Zr", "second_percent": 13, "third": "Y", "third_percent": 12, "fourth": "Al", "fourth_percent": 15, "nitrogen": 0}, "nominal_atomic_percent": {"Al": 5.24, "Hf": 20.94, "O": 65.1, "Y": 4.19, "Zr": 4.54}, "method": "One cell of this glass, which learned potentials quenched from the melt and DFT then relaxed. One cell's values scatter about the glass's. Springs kept the hot anions from pairing. So fast a quench leaves more disorder than a real glass has, and the composition may really crystallise or unmix. VASP then calculated the cells in r²SCAN+rVV10 at one k-point, without spin. A cell counts as relaxed if no force is over 0.15 eV/Å. A learned potential proposes how the ions follow a strain or a field, and directions in which it slides are pinned. That can leave one cell's modulus a fifth too high. The moduli are Voigt's averages, an upper bound. Neighbours are counted within 1.32 times the cation's usual distance to its three nearest anions, and their means are over the cations. The mean bond length averages each kind of bond's median. The formation energy is from the elements' crystals and molecules, whose runs had their own cutoff and k-meshes, with no correction. The electrons' responses are plain r²SCAN's. The spectrum is of independent electrons on a finer mesh, with the empty bands raised by HSE06's shift. Tauc's line is fitted where α is 30,000 to 200,000 per cm, and no gap is given where it ends well below the cells' lowest transitions. The index is at 633 nm, from ε∞ in a finite field, with that spectrum's dispersion.", "check_against_measurements": {"summary": "Against measurements on dense films and bulk glasses of oxides and oxynitrides, this method's mean error, and its root-mean-square error in a change, were: density 1% low and 5% (45 cases); Young's modulus 18% low and 21% (29 cases); index 1% high and 3% (34 cases); dielectric constant κ 3% low and 37% (76 cases); Tauc gap 13% low and 23% (31 cases, and 1 with no value). Over amorphous materials of all sorts, they were 1% high and 2% for 50 bond lengths, and 1% high and 13% for 53 coordination numbers. No formation energy or thermal conductivity was compared.", "properties": {"density": {"bar": "met", "least_change_taken_as_resolved": "12%"}, "Young's modulus": {"bar": "missed, with an error in a change of 21% (23% among films), against a bar of 11% and 64% for predicting no change", "least_change_taken_as_resolved": "26%"}, "refractive index": {"bar": "missed, with an error in a change of 4.1% among films, against a bar of 3.5% and 19% for predicting no change", "least_change_taken_as_resolved": "7%"}, "dielectric constant κ": {"bar": "missed, with an error in a change of 37% (45% among films), against a bar of 15% and 90% for predicting no change", "least_change_taken_as_resolved": "57%"}, "Tauc gap": {"bar": "missed, with an error in a change of 23%, against a bar of 9% and 39% for predicting no change", "least_change_taken_as_resolved": "26%"}, "mean bond length": {"bar": "missed, with an error in a change of 2.7% among films, against a bar of 2% and 22% for predicting no change", "least_change_taken_as_resolved": "4%"}, "mean coordination number": {"bar": "missed, with an error in a change of 13% (15% among films), against a bar of 10% and 69% for predicting no change", "least_change_taken_as_resolved": "17%"}}}, "atoms_in_the_cell": {"Al": 6, "Hf": 21, "O": 65, "Y": 4, "Zr": 4}, "density_g_per_cm3": 7.72, "youngs_modulus_gpa": 144.698, "mean_coordination": 6.143, "mean_bond_length_angstrom": 2.11, "formation_energy_ev_per_atom": -3.673, "static_dielectric_constant": 19.959, "refractive_index": 2.041, "tauc_gap_ev": 5.371, "bulk_modulus_gpa": 141.006, "shear_modulus_gpa": 54.44, "electronic_dielectric_constant": 4.05, "hse06_gap_between_levels_at_gamma_ev": 5.344, "failures": [], "structure_from_the_learned_potential": {"cubic_cell_side_angstrom": 10.69, "positions_angstrom": {"Al": [[4.132, 7.115, 4.875], [1.648, 9.983, 1.426], [8.779, 8.668, 10.098], [7.886, 0.336, 2.51], [2.909, 4.472, 3.916], [2.929, 1.931, 10.054]], "Hf": [[7.924, 10.366, 7.758], [0.647, 3.292, 5.788], [3.697, 7.913, 10.483], [10.122, 1.084, 10.51], [5.017, 9.75, 2.764], [8.975, 6.568, 7.896], [10.032, 5.213, 10.669], [5.736, 10.467, 10.368], [6.33, 1.542, 4.853], [4.604, 10.396, 7.368], [9.403, 8.17, 2.416], [0.948, 2.854, 2.299], [7.158, 8.353, 5.139], [8.41, 3.262, 2.068], [6.231, 4.572, 10.663], [9.303, 5.622, 4.371], [1.422, 6.874, 2.654], [2.178, 5.594, 7.439], [0.791, 8.325, 9.154], [1.516, 0.858, 7.535], [3.009, 4.86, 0.337]], "O": [[8.94, 1.215, 8.854], [4.163, 4.802, 7.316], [10.21, 3.215, 0.754], [7.168, 6.511, 8.691], [9.049, 8.644, 8.255], [6.048, 0.759, 8.539], [2.835, 6.8, 1.177], [10.241, 9.759, 10.33], [6.518, 2.886, 1.181], [8.713, 1.311, 1.243], [9.514, 4.24, 5.896], [1.237, 5.073, 10.187], [5.218, 8.326, 4.122], [0.681, 10.219, 4.968], [2.141, 9.247, 10.53], [6.263, 9.266, 6.852], [4.684, 4.431, 1.447], [2.623, 7.606, 4.034], [0.884, 0.89, 1.447], [7.452, 9.766, 9.711], [3.284, 7.181, 6.458], [10.069, 4.009, 3.19], [6.476, 3.556, 8.957], [6.394, 0.145, 1.592], [5.601, 3.136, 3.821], [0.98, 9.628, 7.736], [1.858, 4.889, 5.276], [7.868, 1.183, 6.27], [4.729, 6.053, 10.09], [2.278, 2.058, 6.128], [1.155, 3.956, 7.599], [8.388, 6.631, 5.993], [1.913, 4.845, 2.457], [8.736, 9.532, 5.879], [2.519, 7.106, 8.974], [3.005, 10.062, 2.546], [0.512, 1.923, 4.063], [0.022, 7.087, 4.23], [8.072, 7.347, 3.648], [4.304, 5.463, 4.163], [1.215, 1.515, 9.469], [3.448, 1.145, 8.431], [4.666, 9.073, 9.007], [5.846, 6.686, 5.76], [6.525, 3.486, 6.3], [9.916, 7.139, 9.887], [8.051, 4.869, 0.716], [8.178, 8.306, 0.991], [2.553, 2.883, 0.904], [5.02, 8.9, 0.904], [8.099, 1.795, 3.637], [0.698, 8.654, 2.028], [4.945, 1.423, 6.291], [3.773, 3.478, 9.548], [0.497, 6.914, 7.405], [9.257, 10.091, 3.116], [7.647, 4.728, 3.548], [4.719, 0.902, 3.569], [9.293, 4.749, 8.797], [10.232, 6.317, 1.777], [10.434, 1.602, 6.672], [4.262, 1.118, 0.339], [2.914, 2.784, 3.416], [3.013, 10.111, 6.222], [6.818, 10.254, 4.043]], "Y": [[8.442, 3.03, 7.588], [5.242, 6.844, 7.89], [1.332, 8.331, 5.769], [2.539, 0.728, 4.404]], "Zr": [[9.623, 0.448, 4.933], [4.633, 2.44, 1.997], [4.882, 2.964, 7.837], [6.148, 4.8, 4.842]]}}, "structure_relaxed_by_dft": {"cubic_cell_side_angstrom": 10.684, "positions_angstrom": {"Al": [[4.132, 7.112, 4.873], [1.654, 9.973, 1.419], [8.771, 8.653, 10.079], [7.881, 0.339, 2.517], [2.914, 4.47, 3.904], [2.925, 1.928, 10.048]], "Hf": [[7.917, 10.354, 7.743], [0.648, 3.304, 5.78], [3.707, 7.901, 10.475], [10.116, 1.077, 10.505], [5.018, 9.742, 2.758], [8.997, 6.564, 7.869], [10.012, 5.211, 10.663], [5.742, 10.456, 10.367], [6.321, 1.55, 4.85], [4.598, 10.388, 7.371], [9.396, 8.179, 2.407], [0.943, 2.845, 2.293], [7.151, 8.342, 5.138], [8.396, 3.262, 2.064], [6.213, 4.563, 10.664], [9.298, 5.625, 4.348], [1.42, 6.863, 2.652], [2.191, 5.59, 7.433], [0.79, 8.322, 9.154], [1.508, 0.863, 7.527], [3.004, 4.861, 0.344]], "O": [[8.942, 1.207, 8.849], [4.164, 4.795, 7.32], [10.197, 3.212, 0.757], [7.185, 6.546, 8.679], [9.069, 8.636, 8.245], [6.038, 0.77, 8.532], [2.831, 6.8, 1.179], [10.235, 9.747, 10.328], [6.507, 2.878, 1.177], [8.709, 1.308, 1.246], [9.511, 4.259, 5.899], [1.227, 5.061, 10.196], [5.209, 8.335, 4.135], [0.684, 10.227, 4.99], [2.148, 9.236, 10.525], [6.259, 9.255, 6.852], [4.672, 4.426, 1.457], [2.622, 7.6, 4.034], [0.884, 0.883, 1.444], [7.452, 9.755, 9.689], [3.285, 7.18, 6.458], [10.07, 4.004, 3.19], [6.481, 3.56, 8.955], [6.393, 0.154, 1.592], [5.581, 3.145, 3.819], [0.996, 9.626, 7.741], [1.86, 4.89, 5.262], [7.865, 1.176, 6.262], [4.736, 6.048, 10.09], [2.277, 2.064, 6.125], [1.151, 3.955, 7.592], [8.359, 6.615, 5.977], [1.915, 4.837, 2.445], [8.733, 9.519, 5.876], [2.523, 7.084, 8.977], [3.011, 10.064, 2.536], [0.507, 1.924, 4.065], [0.017, 7.096, 4.234], [8.063, 7.348, 3.639], [4.304, 5.461, 4.159], [1.213, 1.518, 9.469], [3.436, 1.14, 8.426], [4.664, 9.073, 9.007], [5.833, 6.688, 5.757], [6.52, 3.47, 6.293], [9.917, 7.131, 9.888], [8.038, 4.86, 0.711], [8.167, 8.303, 0.979], [2.556, 2.873, 0.904], [5.025, 8.89, 0.908], [8.077, 1.806, 3.631], [0.703, 8.648, 2.028], [4.941, 1.406, 6.282], [3.778, 3.473, 9.548], [0.492, 6.91, 7.404], [9.258, 10.096, 3.121], [7.643, 4.718, 3.536], [4.719, 0.902, 3.57], [9.286, 4.752, 8.792], [10.216, 6.31, 1.799], [10.42, 1.623, 6.673], [4.254, 1.107, 0.329], [2.903, 2.779, 3.413], [3.012, 10.108, 6.219], [6.819, 10.25, 4.032]], "Y": [[8.451, 3.026, 7.588], [5.247, 6.851, 7.889], [1.332, 8.331, 5.769], [2.543, 0.723, 4.406]], "Zr": [[9.619, 0.46, 4.936], [4.616, 2.429, 1.996], [4.89, 2.943, 7.838], [6.147, 4.802, 4.842]]}}, "run_times": ["melt and quench on the learned potential PET-MAD-S 1.6 (with VASP's single points, to correct its pressure), 6 runs (98 to 103 atoms): 4,875 to 6,745 s each on 4 vCPUs (AMD EPYC).", "r²SCAN+rVV10 relaxation in VASP, 6 runs (98 to 103 atoms): 291 to 931 s each on 16 vCPUs (AMD EPYC).", "r²SCAN response to a field in VASP, 4 runs (98 to 103 atoms): 769 to 2,167 s each on 16 vCPUs (AMD EPYC, Intel Xeon).", "r²SCAN+rVV10 force constants in VASP, 4 runs (98 to 103 atoms): 452 to 632 s each on 16 vCPUs (AMD EPYC).", "r²SCAN+rVV10 elastic constants in VASP, 6 runs (98 to 103 atoms): 741 to 1,212 s each on 16 vCPUs (AMD EPYC, Intel Xeon).", "HSE06 levels in VASP, 4 runs (98 to 103 atoms): 154 to 320 s each on 16 vCPUs (AMD EPYC, Intel Xeon).", "r²SCAN optical spectrum in VASP, 4 runs (98 to 103 atoms): 518 to 823 s each on 16 vCPUs (AMD EPYC, Intel Xeon)."]}